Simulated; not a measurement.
{"material": "amorphous SiO₂/largely crystalline HfO₂ with an oxide layer of In, at 3.6×10¹⁴ cations/cm²", "family": "thinner and thicker dipole layers between amorphous silica and largely crystalline hafnia", "design": {"dopant": "In", "codopant": null, "share": 50, "cations": 4}, "added_cations_1e14_per_cm2": {"In": 3.63}, "method": "Learned potentials made this structure. NEP89 quenched the two films, and PET-MAD relaxed them, and then, with every mass set to 25 u, melted the middle of the stack at 5000 K, held it at 3200 K for 4.5 ps, cooled it to 1400 K in 9 ps and then to 100 K, and relaxed it. r²SCAN at 500 eV (PAW, Γ point, dipole correction) then relaxed it for up to 12 steps, towards 0.12 eV/Å. Atoms tagged 0 stayed where the potentials put them, and those tagged 2 moved as one body. The undoped stacks' and crystalline oxides' values were calculated beforehand in the DFT code, with the same PAW files. A threshold shift is the vacuum step of a blank, which is the same stack with a layer of HfO₂, less this stack's. The blank's layer has as many cations as this one. What HSE06 adds to the blank is taken from a blank with eight. No cell was tested for whether bonds still join the silica to the hafnia.", "check_against_measurements": "At this dose the method failed its check. With La, Al and Y, mean shifts from the blank were 0.165 V off, where predicting no shift gives 0.166, though the three came out in the measured order. From the stack with no layer, which wasn't the check's zero, they were 0.05 V off. The measured values were interpolated or scaled from other doses, and the other elements and quantities are unchecked at this one. No measured shift was compared for In.", "limits": "There is no silicon channel, gate metal or fixed charge, and the layer was put at the interface by hand. The potentials have no explicit long-range electrostatics. PET-MAD's energies favour large dipoles more than r²SCAN's do, so it probably exaggerates differences between layers. The slab's free faces can set its gap. The melt's height is fixed by an assumed volume for each oxide, which the added thickness mostly repeats.", "note": "This is one small glass. Its step scatters from glass to glass by 0.6 to 1.2 V, depending on the layer, so only the mean of many is a prediction. A state's shares are as the DFT code divides it among the atoms, and another division would give other shares.", "zero_of_the_shifts": "The blank only adds HfO₂ to HfO₂, which should shift nothing, yet its vacuum step lies 0.21 ± 0.05 V from that of the stack with no layer, for an unknown cause. So the zero of these shifts is unsure by about that much, and those from the blank were mostly more negative than the measured ones. This layer's mean shift is negative from the blank and positive from the stack with no layer, so the calculation doesn't show which way it moves a threshold.", "threshold_shift_of_all_cells_V": {"mean": -0.152, "standard_error": 0.062, "cells": 127, "mean_from_the_stack_with_no_layer": 0.06}, "r2SCAN": {"vacuum_step_hafnia_less_silica_eV": -1.509, "slab_gap_eV": 3.126, "highest_filled_state_shares": {"Si": 0.0, "O": 0.95, "Hf": 0.04, "In": 0.0}, "lowest_empty_state_shares": {"Si": 0.03, "O": 0.55, "Hf": 0.09, "In": 0.33}, "threshold_shift_V": 0.171, "largest_force_left_eV_per_angstrom": 0.064, "dopants": {"In": {"effective_coordination_number": 4.91, "oxygen_bond_angstrom": 2.151, "share_of_its_oxygens_on_Si": 0.35, "share_of_its_oxygens_on_Hf": 0.65}}, "Si_O_Si_bridges": 46, "oxygens_on_one_Si": 5, "O_O_bonds": 0}, "structure_from_the_learned_potentials": {"cell_angstrom": [10.5, 10.5, 28.0], "elements": "Si O O O O Si Si O O O Si O Si O O Si Si O Si Si O O O O O O O Si O O Si O O O O O O O Si O Si Si O O Si O Si O O O O Si O O O O Si O O O Si O O Si O O Si O O Si Si Si O O O O Hf O O Hf Hf O O O O O Hf O O O O O Hf O O O Hf O O O O O O Hf O O Hf Hf Hf O O O O O Hf O O Hf Hf Hf O O Hf O O Hf O O O O Hf Hf O O Hf O Hf O Hf Hf O Hf Hf O In O O In In In O O O O", "tags": "1111101001001000110101010100110100111100100110101001001000011110010110111121112112111211121211222122111121221212211111122222212121221122221222221111111111", "positions_angstrom": [[8.715, 2.76, 12.559], [4.468, 7.521, 12.056], [0.273, 8.565, 15.516], [8.894, 9.579, 12.711], [8.897, 4.22, 13.207], [1.683, 9.349, 5.98], [9.166, 6.826, 9.754], [3.358, 4.165, 8.576], [4.925, 0.256, 5.738], [8.333, 8.077, 10.47], [9.61, 0.079, 6.165], [5.833, 0.377, 8.205], [3.532, 1.753, 11.416], [0.012, 7.313, 8.857], [5.95, 8.423, 5.409], [5.747, 9.278, 8.475], [8.182, 1.816, 10.048], [2.376, 2.799, 11.83], [7.364, 8.308, 6.253], [6.296, 0.998, 12.165], [2.105, 6.207, 7.824], [0.821, 4.681, 12.689], [8.967, 1.576, 5.987], [9.881, 1.617, 12.854], [4.511, 8.769, 7.529], [5.257, 8.717, 9.903], [7.072, 8.589, 7.836], [4.584, 9.181, 5.935], [9.164, 0.548, 10.554], [3.116, 0.219, 11.728], [1.116, 0.447, 8.286], [4.889, 1.911, 12.264], [8.209, 4.13, 6.677], [3.106, 8.949, 5.257], [7.229, 7.766, 12.985], [9.902, 6.597, 13.659], [6.7, 1.58, 10.603], [6.633, 9.946, 11.633], [8.014, 2.541, 6.909], [8.266, 6.064, 8.577], [7.703, 8.766, 11.821], [0.682, 6.831, 7.452], [0.907, 7.991, 6.374], [0.725, 9.88, 12.099], [4.068, 7.794, 10.508], [1.533, 2.036, 8.27], [9.852, 0.229, 12.009], [8.243, 2.182, 8.481], [1.741, 5.033, 10.366], [2.145, 10.183, 7.292], [6.48, 2.259, 6.501], [1.956, 9.836, 11.062], [10.131, 0.107, 7.722], [10.202, 5.732, 6.796], [7.344, 1.999, 13.055], [7.892, 6.78, 6.084], [8.597, 5.654, 7.027], [3.987, 2.076, 7.31], [8.492, 9.428, 5.845], [9.543, 5.893, 11.049], [3.822, 6.426, 13.132], [3.894, 6.432, 9.685], [8.765, 3.042, 10.952], [5.31, 1.259, 6.942], [0.48, 10.253, 5.286], [3.692, 1.881, 9.826], [3.064, 2.584, 8.509], [1.284, 10.493, 9.779], [2.578, 8.441, 10.583], [2.675, 5.5, 9.144], [2.126, 4.395, 11.828], [9.876, 5.42, 12.603], [1.88, 3.45, 17.131], [4.879, 6.519, 14.322], [1.941, 9.301, 20.929], [3.855, 2.798, 18.476], [6.995, 9.426, 17.373], [2.354, 6.925, 13.624], [8.94, 9.301, 20.927], [3.626, 9.676, 17.178], [1.979, 1.785, 18.583], [3.692, 8.975, 22.742], [5.765, 0.153, 13.776], [2.224, 8.282, 17.576], [3.884, 3.196, 15.072], [1.937, 1.328, 20.727], [1.833, 6.507, 18.427], [7.268, 8.615, 15.562], [5.078, 8.366, 17.828], [5.44, 4.049, 20.928], [7.222, 2.666, 18.946], [8.941, 4.053, 20.931], [5.497, 6.586, 18.602], [5.405, 0.272, 16.858], [3.69, 1.282, 22.682], [0.189, 6.534, 22.692], [3.692, 10.414, 21.211], [0.194, 5.275, 19.072], [7.191, 6.533, 22.687], [1.942, 4.053, 20.926], [0.212, 0.248, 19.093], [7.078, 0.154, 19.063], [3.754, 0.254, 19.043], [5.473, 1.573, 18.586], [0.193, 3.723, 22.741], [7.421, 7.818, 18.457], [5.44, 7.829, 22.318], [0.19, 10.416, 21.212], [3.862, 4.125, 16.766], [7.189, 3.723, 22.743], [0.757, 6.018, 16.703], [0.19, 8.977, 22.741], [8.938, 1.329, 20.731], [5.649, 5.273, 17.11], [2.006, 7.361, 15.48], [3.677, 5.696, 19.085], [3.125, 6.024, 16.616], [7.27, 4.038, 17.483], [9.0, 6.648, 18.666], [8.94, 7.829, 22.318], [8.942, 6.58, 20.733], [3.692, 6.533, 22.69], [5.44, 2.577, 22.317], [5.438, 1.328, 20.731], [0.19, 1.283, 22.684], [0.006, 4.152, 17.314], [7.189, 8.974, 22.742], [0.031, 7.849, 18.667], [5.438, 6.576, 20.734], [8.761, 5.398, 17.09], [8.94, 2.578, 22.317], [1.94, 7.83, 22.321], [8.922, 2.841, 16.96], [7.185, 5.361, 19.141], [0.191, 5.168, 21.218], [5.441, 9.299, 20.925], [3.691, 5.167, 21.216], [7.191, 1.282, 22.688], [8.972, 1.444, 18.584], [7.191, 5.165, 21.216], [1.939, 6.58, 20.736], [1.941, 2.578, 22.313], [7.192, 10.416, 21.214], [3.69, 3.724, 22.741], [8.965, 8.152, 14.462], [3.526, 5.035, 12.349], [5.875, 2.743, 16.738], [5.236, 1.731, 14.928], [5.563, 8.494, 14.203], [0.299, 9.516, 17.388], [0.136, 2.688, 18.788], [1.989, 0.476, 17.062], [8.824, 10.392, 17.201], [3.578, 8.859, 15.341]]}, "structure_after_r2SCAN": {"cell_angstrom": [10.5, 10.5, 28.0], "elements": "Si O O O O Si Si O O O Si O Si O O Si Si O Si Si O O O O O O O Si O O Si O O O O O O O Si O Si Si O O Si O Si O O O O Si O O O O Si O O O Si O O Si O O Si O O Si Si Si O O O O Hf O O Hf Hf O O O O O Hf O O O O O Hf O O O Hf O O O O O O Hf O O Hf Hf Hf O O O O O Hf O O Hf Hf Hf O O Hf O O Hf O O O O Hf Hf O O Hf O Hf O Hf Hf O Hf Hf O In O O In In In O O O O", "tags": "1111101001001000110101010100110100111100100110101001001000011110010110111121112112111211121211222122111121221212211111122222212121221122221222221111111111", "positions_angstrom": [[8.712, 2.84, 12.547], [4.548, 7.517, 12.02], [0.306, 8.822, 15.362], [8.911, 9.637, 12.662], [8.885, 4.307, 13.181], [1.683, 9.349, 5.98], [9.165, 6.844, 9.739], [3.358, 4.165, 8.576], [4.925, 0.256, 5.738], [8.349, 8.113, 10.436], [9.61, 0.079, 6.165], [5.833, 0.377, 8.205], [3.541, 1.802, 11.418], [0.012, 7.313, 8.857], [5.95, 8.423, 5.409], [5.747, 9.278, 8.475], [8.207, 1.851, 10.047], [2.371, 2.829, 11.835], [7.364, 8.308, 6.253], [6.309, 1.034, 12.16], [2.105, 6.207, 7.824], [0.822, 4.721, 12.703], [8.967, 1.576, 5.987], [9.862, 1.685, 12.859], [4.511, 8.769, 7.529], [5.258, 8.733, 9.902], [7.072, 8.589, 7.836], [4.584, 9.181, 5.935], [9.218, 0.611, 10.538], [3.151, 0.262, 11.732], [1.116, 0.447, 8.286], [4.913, 1.997, 12.231], [8.209, 4.13, 6.677], [3.106, 8.949, 5.257], [7.267, 7.802, 12.949], [9.949, 6.691, 13.622], [6.733, 1.607, 10.609], [6.641, 9.976, 11.61], [8.014, 2.541, 6.909], [8.266, 6.064, 8.577], [7.725, 8.808, 11.782], [0.682, 6.831, 7.452], [0.907, 7.991, 6.374], [0.759, 9.975, 12.123], [4.077, 7.805, 10.502], [1.533, 2.036, 8.27], [9.876, 0.3, 12.006], [8.243, 2.182, 8.481], [1.744, 5.052, 10.373], [2.145, 10.183, 7.292], [6.48, 2.259, 6.501], [1.983, 9.875, 11.081], [10.131, 0.107, 7.722], [10.202, 5.732, 6.796], [7.331, 2.101, 13.052], [7.892, 6.78, 6.084], [8.597, 5.654, 7.027], [3.987, 2.076, 7.31], [8.492, 9.428, 5.845], [9.553, 5.929, 11.037], [3.877, 6.461, 13.109], [3.884, 6.448, 9.677], [8.775, 3.093, 10.938], [5.31, 1.259, 6.942], [0.48, 10.253, 5.286], [3.697, 1.903, 9.828], [3.064, 2.584, 8.509], [1.314, 10.485, 9.774], [2.599, 8.464, 10.642], [2.675, 5.5, 9.144], [2.129, 4.429, 11.842], [9.89, 5.491, 12.591], [1.934, 3.749, 16.973], [4.936, 6.566, 14.295], [1.991, 9.65, 20.764], [3.915, 3.124, 18.299], [7.028, 9.732, 17.223], [2.419, 7.039, 13.534], [8.99, 9.65, 20.763], [3.667, 9.977, 16.992], [2.03, 2.096, 18.404], [3.741, 9.324, 22.577], [5.794, 0.264, 13.721], [2.269, 8.591, 17.418], [3.933, 3.401, 14.928], [1.987, 1.678, 20.563], [1.888, 6.816, 18.272], [7.298, 8.796, 15.475], [5.112, 8.691, 17.689], [5.49, 4.399, 20.763], [7.268, 2.996, 18.79], [8.991, 4.402, 20.766], [5.542, 6.907, 18.449], [5.451, 0.579, 16.686], [3.74, 1.631, 22.517], [0.239, 6.883, 22.527], [3.742, 10.763, 21.046], [0.238, 5.597, 18.903], [7.241, 6.882, 22.522], [1.992, 4.402, 20.761], [0.265, 0.574, 18.919], [7.117, 0.48, 18.897], [3.798, 0.581, 18.863], [5.52, 1.894, 18.42], [0.243, 4.072, 22.576], [7.458, 8.137, 18.315], [5.49, 8.178, 22.153], [0.239, 10.765, 21.047], [3.914, 4.412, 16.576], [7.239, 4.072, 22.578], [0.804, 6.317, 16.546], [0.24, 9.326, 22.576], [8.988, 1.678, 20.566], [5.672, 5.56, 16.99], [2.033, 7.616, 15.338], [3.729, 6.034, 18.947], [3.156, 6.312, 16.496], [7.316, 4.36, 17.319], [9.042, 6.968, 18.506], [8.99, 8.178, 22.153], [8.992, 6.93, 20.569], [3.742, 6.882, 22.525], [5.49, 2.927, 22.152], [5.488, 1.677, 20.566], [0.24, 1.632, 22.519], [0.062, 4.457, 17.134], [7.238, 9.323, 22.577], [0.06, 8.171, 18.476], [5.488, 6.925, 20.569], [8.806, 5.723, 16.916], [8.99, 2.927, 22.152], [1.989, 8.179, 22.156], [8.966, 3.148, 16.802], [7.24, 5.684, 18.976], [0.241, 5.517, 21.054], [5.491, 9.649, 20.76], [3.741, 5.516, 21.051], [7.241, 1.631, 22.523], [9.014, 1.771, 18.413], [7.241, 5.514, 21.051], [1.989, 6.93, 20.572], [1.99, 2.927, 22.148], [7.242, 10.765, 21.049], [3.74, 4.073, 22.576], [8.994, 8.251, 14.412], [3.53, 5.064, 12.358], [5.943, 3.04, 16.565], [5.345, 1.973, 14.771], [5.592, 8.583, 14.121], [0.333, 9.835, 17.207], [0.182, 3.01, 18.616], [2.033, 0.778, 16.887], [8.854, 10.706, 17.043], [3.652, 9.07, 15.184]]}, "run_times": ["melt and quench of 2 cells with the learned potential PET-MAD, 64 runs (154 atoms): 1,990 to 5,156 s each on 4 vCPUs (AMD EPYC, Intel Xeon).", "r²SCAN relaxation, 127 runs (154 atoms): 94 to 569 s each on 16 vCPUs (AMD EPYC, Intel Xeon).", "HSE06 single point, 4 runs (154 atoms): 332 to 412 s each on 16 vCPUs (AMD EPYC)."]}